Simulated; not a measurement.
{"material": "amorphous Ge₂₁Sn₉Se₆₅Te₅", "family": "infrared chalcogenide glasses", "design": {"base": "Se", "second": "Ge", "second_percent": 21, "third": "Te", "third_percent": 5, "fourth": "Sn", "fourth_percent": 9}, "nominal_atomic_percent": {"Ge": 21.0, "Se": 65.0, "Sn": 9.0, "Te": 5.0}, "method": "A learned potential (a NEP) cooled 6 melts of about 100 atoms (starting temperature 1200 K) at 0.7 K/ps, under 0.3 GPa, and another, PET-MAD, annealed them. r²SCAN+rVV10 then relaxed each glass's atoms and volume at 0 K. The melts were cooled under a load, which was chosen to bring six trial glasses near their measured densities. So fast a quench leaves more disorder than a real glass has, and the composition may really crystallise or unmix. VASP then calculated the cells in r²SCAN+rVV10 at one k-point, without spin. A cell counts as relaxed if no force is over 0.15 eV/Å. A learned potential proposes how the ions follow a strain or a field, and directions in which it slides are pinned. That can leave one cell's modulus a fifth too high. The moduli are Voigt's averages, an upper bound. Neighbours are counted within 0.4 Å of the sum of their covalent radii but not across four-membered rings, and their means are over the atoms. The mean bond length averages each kind of bond's median. The formation energy is from the elements' crystals and molecules, whose runs had their own cutoff and k-meshes, with no correction. The electrons' responses are plain r²SCAN's. The spectrum is of independent electrons on a finer mesh, with the empty bands raised by HSE06's shift. Tauc's line is fitted where α is 100,000 to 400,000 per cm. The index is at 1550 nm, from that spectrum alone. The index leaves out the defects' absorption, below the Tauc gap or under 0.25 eV in r²SCAN. A nearly gapless cell's index can be a fifth from the others'.", "check_against_measurements": {"summary": "Against measurements on chalcogenide films and glasses, this method's mean error, and its root-mean-square error in a change, were: density 3% low and 4% (32 cases, and 1 with no value); Young's modulus 14% low and 20% (32 cases); index 7% high and 11% (18 cases); dielectric constant κ 4% high and 24% (8 cases, and 2 with no value); Tauc gap 22% low and 29% (27 cases). Over amorphous materials of all sorts, they were 1% high and 2% for 50 bond lengths, and 1% high and 13% for 53 coordination numbers. Between like materials the Tauc gap did no better than predicting no change. There were too few cases to judge dielectric constant κ. No formation energy or thermal conductivity was compared.", "properties": {"density": {"bar": "met", "least_change_taken_as_resolved": "10%"}, "Young's modulus": {"bar": "missed, with an error in a change of 20%, against a bar of 13% and 44% for predicting no change", "least_change_taken_as_resolved": "22%"}, "refractive index": {"bar": "missed, with an error in a change of 11%, against a bar of 3.5% and 22% for predicting no change", "least_change_taken_as_resolved": "13%"}, "mean bond length": {"bar": "missed, with an error in a change of 2.7% among films, against a bar of 2% and 22% for predicting no change", "least_change_taken_as_resolved": "4%"}, "mean coordination number": {"bar": "missed, with an error in a change of 13% (15% among films), against a bar of 10% and 69% for predicting no change", "least_change_taken_as_resolved": "17%"}}, "failed": {"Tauc gap, between like materials": "an error in a change of 29%, against a bar of 9% and 24% for predicting no change"}}, "remarks": ["Tauc's line is fitted to the cells' mean r²SCAN spectrum of independent electrons, raised by that much, where α is 100,000 to 400,000 cm⁻¹."], "density_g_per_cm3": {"mean": 4.519, "standard_error": 0.039, "cells": 6}, "youngs_modulus_gpa": {"mean": 17.737, "standard_error": 0.738, "cells": 6}, "refractive_index": {"mean": 2.727, "standard_error": 0.032, "cells": 4}, "static_dielectric_constant": {"mean": 11.379, "standard_error": 0.198, "cells": 3}, "tauc_gap_ev": {"mean": 1.324, "standard_error": 0.038, "cells": 4}, "mean_coordination": {"mean": 2.603, "standard_error": 0.01, "cells": 6}, "mean_bond_length_angstrom": {"mean": 2.448, "standard_error": 0.002, "cells": 6}, "formation_energy_ev_per_atom": {"mean": -0.197, "standard_error": 0.003, "cells": 6}, "reuss_lower_bound_on_youngs_modulus_gpa": 15.427, "neighbours": {"Ge": {"Se": {"number": 3.944, "median_distance_angstrom": 2.38}, "Te": {"number": 0.048, "median_distance_angstrom": 2.605}}, "Se": {"Ge": {"number": 1.274, "median_distance_angstrom": 2.38}, "Se": {"number": 0.205, "median_distance_angstrom": 2.369}, "Sn": {"number": 0.485, "median_distance_angstrom": 2.594}, "Te": {"number": 0.087, "median_distance_angstrom": 2.562}}, "Sn": {"Se": {"number": 3.5, "median_distance_angstrom": 2.594}, "Te": {"number": 0.13, "median_distance_angstrom": 2.782}}, "Te": {"Ge": {"number": 0.2, "median_distance_angstrom": 2.605}, "Se": {"number": 1.133, "median_distance_angstrom": 2.562}, "Sn": {"number": 0.233, "median_distance_angstrom": 2.782}, "Te": {"number": 0.467, "median_distance_angstrom": 2.761}}}, "spectrum": {"note": "Near and below the gap it includes the defect states that so fast a quench leaves.", "photon_energy_ev": [0.3, 0.8, 1.3, 1.8, 2.3, 2.8, 3.3, 3.8, 4.3], "epsilon_2": [0.0, 0.0, 0.413, 1.561, 3.451, 5.229, 6.443, 6.475, 6.89]}, "notes_on_the_results": {"remarks": ["Cell 1 gave no response to a field. Its Born charges missed their sum rule by over 0.1 e an atom, as a stalled run's can, and it is left out.", "HSE06's highest filled and lowest empty levels at Γ, which may be a defect's, lie 1.43, 1.25, 1.18, 1.19 eV apart in the cells. It puts the six levels on each side of the gap 0.51 eV further apart, on average, than r²SCAN does.", "The cells' own indices are 2.641, 2.720, 2.750, 2.796, and those cells' mean density is 4.553 g/cm³."]}, "run_times": ["melt and quench on a learned NEP in LAMMPS, and an anneal on PET-MAD-S 1.6, 6 runs (100 atoms): 1,240 to 1,311 s each on 4 vCPUs (AMD EPYC).", "r²SCAN+rVV10 relaxation in VASP, 6 runs (100 atoms): 534 to 1,262 s each on 16 vCPUs (AMD EPYC).", "r²SCAN response to a field in VASP, 4 runs (100 atoms): 1,930 to 3,535 s each on 16 vCPUs (AMD EPYC).", "r²SCAN+rVV10 elastic constants in VASP, 6 runs (100 atoms): 931 to 1,303 s each on 16 vCPUs (AMD EPYC).", "HSE06 levels in VASP, 4 runs (100 atoms): 247 to 294 s each on 16 vCPUs (AMD EPYC).", "r²SCAN optical spectrum in VASP, 4 runs (100 atoms): 627 to 743 s each on 16 vCPUs (AMD EPYC).", "r²SCAN+rVV10 force constants in VASP, 3 runs (100 atoms): 628 to 682 s each on 16 vCPUs (AMD EPYC)."]}